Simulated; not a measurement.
{"formula": "CuMg4O5", "space_group": "I4/mmm", "property": "quasiparticle band gap", "method": {"name": "G₀W₀ from HSE06, without phonons or spin–orbit coupling", "program": "VASP 6.6.1", "known_error": "In our tests on 15 magnetic insulators of 3d metals, G₀W₀ from HSE06 was within 0.45 eV of the measured gap, mostly an optical one, in five of divalent manganese, and 0.8 to 1.8 eV too wide in the others, but in one more, which r²SCAN leaves nearly without a gap, it was 1.1 eV too narrow."}, "notes": ["The remaining notes are on the crystal's structure and ground state.", "Without a U, r²SCAN can turn an insulating oxide or halide with moments into a metal.", "r²SCAN can give a metal moments that are too large, or that the real one lacks, and can choose the wrong order."], "caution": "The crystal's structure or ground state is in some doubt; see the notes after the results.", "structure": {"cell": {"a": 2.984, "c": 20.876}, "sites": [["Cu", "2a", 0, 0, 0], ["Mg", "4e", 0, 0, 0.1999], ["Mg", "4e", 0, 0, 0.4019], ["O", "2b", 0, 0, 0.5], ["O", "4e", 0, 0, 0.0997], ["O", "4e", 0, 0, 0.3004]], "relaxed_in": "r²SCAN", "starting_structure": "a calculated one from the Materials Project"}, "values": {"band_gap_eV": null}, "ground_state": {"method": "r²SCAN", "program": "our DFT code", "energy_above_hull_meV_per_atom": 38, "band_gap_eV": 0.0, "magnetic_order": "ferromagnetic", "kind_of_order_is_decided_in_this_method": false}, "notes_on_the_results": {"notes": ["G₀W₀ gives no result, since VASP's run in HSE06 ended with no gap, and so would screen the crystal as a metal. The ground state has a gap, so that run settled in another state.", "The remaining notes are on the crystal's structure and ground state.", "Learned potentials relaxed some other structures of this formula and put them higher, and DFT didn't calculate them, so one may still be lower.", "The magnetic order is undecided, since the lowest states are too close to rank with confidence.", "The Cu ions lie on a symmetry axis and, by a rough count from the net moment, may have their d level partly filled, and no run started from a Jahn–Teller distortion that alternates from ion to ion. So r²SCAN could have missed a gap that needs such a distortion, or an order of the orbitals or charges."]}, "run_times": {"this_property": ["Our DFT code, HSE06 single point with band energies (10 atoms, 243 k-points, bands at 6 k-points, spin-polarised): 47 s on 16 vCPUs (AMD EPYC).", "Our DFT code, PBEsol+U single point, 2 runs (10 atoms, 25 k-points, spin-polarised): 5 s each on 4 vCPUs (AMD EPYC).", "Our DFT code, PBEsol+U search for the lowest filling of the orbitals (10 atoms, 25 k-points, spin-polarised, light settings): 2 s on 4 vCPUs (AMD EPYC).", "Our DFT code, HSE06 single point with band energies (10 atoms, 243 k-points, bands at 6 k-points, spin-polarised): 1.9 min on 16 vCPUs (AMD EPYC)."]}}